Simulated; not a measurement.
{"formula": "Co2NiIr2", "space_group": "P-1", "property": "magnetic ground state among collinear orders", "method": {"name": "r²SCAN", "program": "dft", "known_error": "On metals of V to Ni other than oxides and halides in our tests, it told rightly whether a magnet has a net moment or is an antiferromagnet in 82 of 96, made strong magnets' net moments 14% too large on average, and gave moments to 13 of 22 that have no magnetic order. Its competing phases and elements may have used any of our builds. Put on one zero, their energies agreed within 0.13 meV per atom in nine of ten, but about one magnetic run in fifty ended in another state."}, "notes": ["The moments are spins alone, and a site's is that within a sphere whose radius is about 0.4 of its atom's shortest bond.", "A label such as Co1 counts that element's sites, in the structure's order.", "The values with spin–orbit coupling rest on a further run, with no atom moved and the spins started along c. All the others leave it out.", "Moments that are too large can reverse the polarisation's sign, as they do in iron.", "r²SCAN puts the magnetic metals Cr, Fe and Co too low in energy beside many of their compounds, so one that has been made can seem unstable, most of all where that element is among its competing phases.", "In our tests r²SCAN made most magnetic metals' net moments too large, a few by over half. A weak moment can be several times too large, and even a large one may not be real."], "caution": "Some of these results are doubtful; see the notes after them.", "values": {"magnetic_order": "ferromagnetic", "kind_of_order_is_decided_in_this_method": true, "net_moment_μB_per_formula_unit": 5.46, "magnetisation_T": 1.03, "site_moments_μB": {"Co1": 2.08, "Co2": 2.03, "Ni": 0.78, "Ir1": 0.45, "Ir2": 0.45}, "spin_polarisation_at_fermi_level_percent": -21, "with_spin_orbit": {"sizes_of_spin_moments_μB": {"Co": 2.03, "Ni": 0.77, "Ir": 0.42}, "net_spin_moment_μB_per_formula_unit": 5.34}, "without_it_on_the_same_k_points": {"sizes_of_spin_moments_μB": {"Co": 2.05, "Ni": 0.78, "Ir": 0.45}, "net_spin_moment_μB_per_formula_unit": 5.45}, "list_of_orders": [{"order": "parallel spins", "energy_meV_per_magnetic_atom": 0}, {"order": "spins opposed in none of the Ni–Ni pairs at 2.45 Å, none of the Co2–Co2 pairs at 2.51 Å, none of the Co1–Co1 pairs at 2.58 Å and all of the Ni–Ni pairs at 2.73 Å", "energy_meV_per_magnetic_atom": 22}, {"order": "spins opposed in none of the Co2–Co2 pairs at 2.51 Å and all of the Co1–Co1 pairs at 2.58 Å (0.1 μB on Ni)", "energy_meV_per_magnetic_atom": 51}, {"order": "spins opposed in all of the Ni–Ni pairs at 2.45 Å, none of the Co2–Co2 pairs at 2.51 Å, all of the Co1–Co1 pairs at 2.58 Å and none of the Ni–Ni pairs at 2.73 Å (0.2 μB on Ni)", "energy_meV_per_magnetic_atom": 77}]}, "structure": {"cell": {"a": 4.537, "b": 4.941, "c": 6.109, "alpha": 104.28, "beta": 111.12, "gamma": 90.16}, "sites": [["Co", "2i", 0.0179, 0.4538, 0.2034], ["Co", "2i", 0.3839, 0.3629, 0.6032], ["Ni", "2i", 0.4151, 0.2658, 0.0027], ["Ir", "2i", 0.1918, 0.9445, 0.1959], ["Ir", "2i", 0.2202, 0.8535, 0.6078]], "relaxed_in": "r²SCAN", "starting_structure": "a calculated one from the Alexandria database"}, "ground_state": {"method": "r²SCAN", "program": "dft", "energy_above_hull_meV_per_atom": 42}, "notes_on_the_results": {"notes": ["By their coarse meshes of k-points, the list's energies can be several meV off.", "The polarisation is averaged over about 0.1 eV, and is negative since it favours the minority spin.", "This is the lowest state found from 37 collinear starts. The list's distances and energies, per Co or Ni atom, are from rougher runs with fewer k-points, on the structure relaxed from parallel spins. With the two compared states relaxed and with the full k-points, the best other state lies 19.1 meV per Co or Ni atom higher. The list leaves out further states, from +82 up."]}}